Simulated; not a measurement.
{"fragment": "(CH3)3CNH2", "formula": "C4H11N", "face": "ε-TaN(10-11)", "about": "Part of a network of reactions for the thermal atomic layer deposition of TaN on itself. The slab was cut from the crystal at rev-vdW-DF2's lattice (a = 5.210, c = 2.913 Å), and is 9.2 Å thick, with its lowest 58% of atoms held and N outermost. In rev-vdW-DF2 it had the lowest surface energy of 12 endings with the film's own formula, of 4 low-index faces that aren't polar, each in its smallest cell. In rev-vdW-DF2's tests of this slab with Cl, CO and an adatom, a finer k-mesh than the energies' moved an energy of adsorption by up to 0.02 eV (0.7%), a wider cell (where the site was the same) by 0.006 eV (0.3%), and more held layers by 0.03 eV (1.1%), where the percentages are of those energies' mean size. Vibrations are taken on a rigid slab, so by the reduced mass the stretch of a bond to one of its N, other than H's, can be a quarter or more too low. The film is taken to be this form of the crystal, though it may grow in another, or be amorphous.", "method": "Plane-wave PAW DFT. rev-vdW-DF2 made the structures and vibrations, from starts that learned potentials proposed, and r²SCAN+rVV10, optB88-vdW and RPBE are single points on those structures. optB88-vdW is close kin to rev-vdW-DF2, so their agreement shows little, and RPBE has no dispersion, so it binds large fragments too weakly. A star marks what is adsorbed. Each fragment is alone in its cell on a clean face, where a film that grows is crowded and rough. Energies are electronic, with no zero-point energy unless they say so. The slab is Ta48N48, with its lowest 56 atoms held, in a cell of 1.12 nm² by 27.5 Å, with a dipole correction. Its k-mesh is 2×2 shifted for structures and 3×3 shifted for energies, which are extrapolated from a Gaussian smearing of 0.2 eV. Each energy had a search for lower electronic states. rev-vdW-DF2's also tested for a magnet, and the other methods have spin only where it found one. Free molecules and solids were relaxed in rev-vdW-DF2 too, in cells and meshes of their own, and each method has one cutoff for them and the slab. Atoms count as bonded within 1.22 times the sum of their covalent radii plus 0.1 Å, and hollows of different stacking aren't told apart. Wavenumbers are with the slab held still, so by the reduced mass the stretch of a bond to one of its atoms is too low, by up to about half where that atom is much the lighter.", "search": "The learned potential PET-MAD relaxed 112 starts, which were made by docking it at random sites. It then tried 96 changes to the lowest. Another learned potential relaxed 144 more starts. DFT relaxed 5 of the proposed structures.", "known_errors": ["Against 9 binding energies of H, O and small molecules on Ru, Rh and Ir, derived from measurements, the mean absolute error was 0.33 eV (29% of the mean size) in rev-vdW-DF2, 0.49 (43%) in r²SCAN+rVV10, 0.33 (29%) in optB88-vdW and 0.29 (25%) in RPBE. In rev-vdW-DF2, all of them were too strong. RPBE's error is mostly that of NH₃ and two alkanes, which it binds too weakly or not at all. In rev-vdW-DF2, 7 differences between them of over 0.2 eV (0.61 on average) were 25% off, and 100% had the right sign. So rev-vdW-DF2 missed our pass mark (0.2 eV and 25%, with differences under 50% off and 85% right in sign). Trends between faces are barely tested. No measured case had a halogen, a precursor or a large ligand, or was on Mo or a compound.", "A random 75 early fragments were searched again, about three times as hard and from another seed. In rev-vdW-DF2 that found a state over 0.1 eV lower (3% of a mean formation energy) in 6 of them, by at most 0.8 eV. The larger ones among them had had about 50 to 65 starts on PET-MAD, where later ones have 112."], "adsorption_energy_eV": {"reaction": "(CH3)3CNH2(g) → (CH3)3CNH2*", "rev-vdW-DF2": -1.96, "r²SCAN+rVV10": -2.16, "optB88-vdW": -2.07, "RPBE": -1.05, "range": "1.11 eV, 61% of their mean size (0.20 eV without RPBE)", "signs": "agree"}, "formation_energy_eV": {"reaction": "4 CH4(g) + NH3(g) → (CH3)3CNH2* + 4 H2(g)", "rev-vdW-DF2": 0.64, "r²SCAN+rVV10": 0.77, "optB88-vdW": 0.53, "RPBE": 2.28, "range": "1.75 eV, 166% of their mean size (0.24 eV without RPBE)", "signs": "agree"}, "desorption": {"about": "Whole, by detailed balance with an ideal gas, assuming that every collision sticks with no barrier, on 15 sites a nm². It may react sooner. The adsorbate's atoms vibrate harmonically on a rigid slab, with imaginary modes and those under 50 cm⁻¹ raised to that, which understates the entropy of what is loosely bound.", "°C": [200, 300, 400], "rev-vdW-DF2_zero_point_change_on_adsorbing_eV": 0.07, "free_energy_of_adsorption_at_10_Pa_eV": {"rev-vdW-DF2": [-0.62, -0.36, -0.1], "r²SCAN+rVV10": [-0.82, -0.55, -0.29], "optB88-vdW": [-0.73, -0.46, -0.2], "RPBE": [0.29, 0.55, 0.81]}, "log10_rate_constant_per_s": {"rev-vdW-DF2": [-2.6, 0.8, 3.2], "r²SCAN+rVV10": [-4.7, -0.9, 1.7], "optB88-vdW": [-3.8, -0.1, 2.4], "RPBE": [7.1, 8.8, 10.0], "range": [11.8, 9.7, 8.3], "range_without_RPBE": [2.1, 1.7, 1.5]}}, "in_rev-vdW-DF2": {"bonded": "N to 1 Ta", "bonds_to_the_slab_Å": {"N14–Ta(s)": [2.29]}, "own_bonds_Å": {"C1–C5": 1.53, "C5–C6": 1.53, "C5–C10": 1.53, "C5–N14": 1.52}, "bader_charge_e": 0.03, "bader_charges_e": {"C1": 0.02, "C5": 0.31, "C6": 0.0, "C10": 0.01, "N14": -1.06}, "work_function_eV": {"clean": 4.28, "with_it": 3.34}, "d_band_centre_of_the_bonded_atoms_when_clean_eV": 0.78, "largest_move_of_a_slab_atom_Å": 0.08, "wavenumbers_cm-1": "44 50 57 104 134 200 229 277 287 325 363 403 434 517 616 732 868 911 918 942 996 1012 1112 1119 1184 1256 1304 1352 1357 1382 1421 1427 1429 1443 1457 1461 1558 2915 2931 2935 2984 2999 3004 3012 3015 3021 3258 3317", "structure_Å": "C1 0.00 0.00 4.10; H2 0.28 -0.56 5.00; H3 0.37 1.03 4.21; H4 -1.10 0.03 4.03; C5 0.61 -0.66 2.86; C6 0.08 -2.09 2.71; H7 -1.02 -2.11 2.64; H8 0.50 -2.56 1.80; H9 0.38 -2.69 3.58; C10 2.13 -0.65 2.92; H11 2.56 -1.16 2.04; H12 2.47 -1.17 3.83; H13 2.52 0.38 2.94; N14 0.16 0.13 1.65; H15 0.27 1.13 1.87; H16 -0.85 0.00 1.52; Ta(s) 0.99 0.18 -0.48"}, "run_times": ["a search for a fragment's poses with the learned potential PET-MAD (112 atoms): 893 s on 16 vCPUs (AMD EPYC).", "relaxations with a learned potential, and not DFT (112 atoms): 32 s on one shared H100.", "rev-vdW-DF2 relaxation of a slab, 6 runs (96 to 112 atoms): 72 to 1,247 s each on 16 vCPUs (AMD EPYC, Intel Xeon).", "rev-vdW-DF2 single point on a slab, with a search for lower electronic states, 2 runs (96 atoms): 88 to 674 s each on 16 vCPUs (AMD EPYC, Intel Xeon).", "r²SCAN+rVV10 single point on a slab, with a search for lower electronic states, 2 runs (96 to 112 atoms): 280 to 729 s each on 16 vCPUs (AMD EPYC, Intel Xeon).", "optB88-vdW single point on a slab, with a search for lower electronic states, 2 runs (96 to 112 atoms): 127 to 236 s each on 16 vCPUs (Intel Xeon).", "RPBE single point on a slab, with a search for lower electronic states, 2 runs (96 to 112 atoms): 83 to 103 s each on 16 vCPUs (AMD EPYC, Intel Xeon).", "a run of the DFT code that needed more memory (112 atoms): 687 s on 16 vCPUs (AMD EPYC).", "rev-vdW-DF2 single point on a slab, with a search for lower electronic states (112 atoms): 864 s on 32 vCPUs (Intel Xeon).", "rev-vdW-DF2 force constants of an adsorbate by finite differences in the DFT code, 3 runs (112 atoms): 1,066 to 1,126 s each on 16 vCPUs (AMD EPYC, Intel Xeon)."]}